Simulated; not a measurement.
{"formula": "Ba2RuIrSi2", "space_group": "P-4m2", "property": "one free layer's structure and bands, and the energy to peel it off the crystal", "method": {"name": "r²SCAN+rVV10", "program": "dft", "known_error": "Layers with moments or a Hubbard U are all but untested against measurement, and in our tests of r²SCAN+rVV10 on others its exfoliation energies lay within the wide scatter of measurements for three crystals and 35% under the one measurement for a fourth, and of gapless layers only graphene has been compared, whose work function it put 0.3 eV too low."}, "notes": ["The layer's values leave out spin–orbit coupling.", "The free layer keeps the order of spins that it has within the crystal, and no other was tried.", "r²SCAN can give a metal moments that the real one lacks, so the layer's may be false, and so may the bands that it has with them.", "The layer was relaxed with about 14 Å of vacuum between its images, keeping its symmetry, and wasn't tested for distortions or unstable vibrations. Its cell is converged to about 0.3% by its stress, with any steps made between relaxations in fixed cells.", "The space group and the ground state are the bulk crystal's, as are the sizes of the errors in the later notes, though their warnings about the method hold for the layer too.", "The remaining notes are on the crystal's structure and ground state.", "r²SCAN+rVV10 can give a metal moments that are too large, or that the real one lacks, and can choose the wrong order."], "caution": "Some of these results are doubtful; see the notes after them.", "values": {"exfoliation_energy_meV_per_Å2": 34.5, "exfoliation_energy_meV_per_atom": 101, "layer_band_gap_eV": 0.0, "layer_states_at_fermi_level_per_eV_per_atom": 0.69, "layer_work_function_eV": 2.44, "layer_magnetic_order": "ferromagnetic", "layer_net_moment_μB_per_formula_unit": 0.46, "layer_thickness_between_outermost_nuclei_Å": 5.4, "layer_strain_when_freed_percent": 0.0, "layer_spacing_in_the_crystal_Å": 9.47, "shortest_contact_between_layers_Å": 4.95}, "structure": {"free_layer": {"layer_group_in_its_standard_setting": "p-4m2", "cell": {"a": 4.198, "b": 4.198, "gamma": 90.0}, "columns": ["element", "x", "y", "height_Å"], "atoms": [["Ba", 0.5, 0.0, -2.699], ["Ba", 0.0, 0.5, 2.699], ["Ru", 0.0, 0.0, 0.0], ["Ir", 0.5, 0.5, 0.0], ["Si", 0.0, 0.5, -1.122], ["Si", 0.5, 0.0, 1.122]], "relaxed_in": "r²SCAN+rVV10"}, "bulk_crystal": {"cell": {"a": 4.198, "c": 9.465}, "sites": [["Ba", "2g", 0, 0.5, 0.2906], ["Ru", "1a", 0, 0, 0], ["Ir", "1b", 0.5, 0.5, 0], ["Si", "2g", 0, 0.5, 0.8828]], "relaxed_in": "r²SCAN+rVV10", "starting_structure": "a calculated one from the Open Quantum Materials Database"}}, "ground_state": {"method": "r²SCAN+rVV10", "program": "dft", "energy_above_hull_meV_per_atom": 0, "magnetic_order": "ferromagnetic", "kind_of_order_is_decided_in_this_method": false}, "notes_on_the_results": {"notes": ["Those differ slightly, which adds to the error of any difference between the runs, and can by itself fail a check.", "The shortest contact between the crystal's layers is Ba–Ba, which may be partly a chemical bond, unlike those in the van der Waals crystals of our tests."]}, "run_times": {"this_property": ["r²SCAN+rVV10 single point, 2 runs (6 atoms, 1,183 k-points, spin-polarised): 13 to 36 s each on 16 vCPUs (AMD EPYC).", "r²SCAN+rVV10 single point, 3 runs (6 atoms, 169 k-points, spin-polarised, cell with vacuum): 1.8 to 2.3 min each on 4 vCPUs (AMD EPYC), summing to 6.4 min.", "r²SCAN+rVV10 relaxation in a fixed cell, 2 runs (6 atoms, 169 k-points, spin-polarised, cell with vacuum, 4 steps): 74 to 84 s each on 16 vCPUs (AMD EPYC).", "r²SCAN+rVV10 single point with band energies (6 atoms, 169 k-points, bands at 96 k-points, spin-polarised, cell with vacuum): 45 s on 16 vCPUs (AMD EPYC).", "Together these used 93 vCPU-minutes."]}}